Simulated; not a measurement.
{"formula": "Sr2MgMoO6", "space_group": "I4/m", "property": "point defect", "of": {"defect": "Mo on Mg's site"}, "method": {"name": "HSE06 supercell at one k-point, with the atoms held where r²SCAN left them after a search in PBEsol, and corrected for its size", "program": "VASP 6.6.1, with our DFT code for the band gap and the permittivities, and pydefect 0.10.1 for the correction", "known_error": "This sort of defect wasn't checked systematically, but donors' levels deeper than 0.1 eV were 0.3 eV from measured ones on average, and anion vacancies' 0.5 eV."}, "notes": ["Charges from +4 to −2 were calculated, in a supercell of 60 atoms whose images lie 9.6 Å apart. There, at one mean-value k-point, away from Γ, VASP relaxed 24 defect structures with PBEsol, and then, with r²SCAN, the best at each charge that the defect held. A relaxation stops, often at its first step in the second functional, once it is predicted to gain under 4 meV more in the first or 8 meV in the second, and that gain is counted. One that runs out of steps may have up to 50 meV left. The size correction (after Kumagai and Oba) uses a static permittivity of 21 to 25 by axis.", "Each charge's spin was chosen at a k-point that splits degenerate levels, and in PBEsol unless another came close there, so a higher one may be the true one. Only the nearest neighbours are listed, so longer bonds may be left out.", "In such a compound of Mo, HSE06's gap may be too wide as well as too narrow, and the levels' depths err with it.", "The remaining notes are on the crystal's structure and ground state.", "A measured crystal that otherwise matches it is reported with a distortion to a lower symmetry, which the calculated one lacks.", "The gap in r²SCAN is typically 20 to 30% too narrow, by our tests."], "caution": "Some of these results are doubtful; see the notes after them.", "structure": {"cell": {"a": 5.559, "c": 7.96}, "sites": [["Sr", "4d", 0, 0.5, 0.25], ["Mg", "2a", 0, 0, 0], ["Mo", "2b", 0, 0, 0.5], ["O", "4e", 0, 0, 0.259], ["O", "8h", 0.2239, 0.2946, 0]], "relaxed_in": "r²SCAN", "starting_structure": "a calculated one from the Materials Project"}, "values": {"host_band_gap_eV": 3.54, "stable_charges": [4, 3, 1, 0], "further_charges_may_be_stable": true, "transition_levels": [{"charges": "+4/+3", "above_valence_band_eV": 3.07, "below_conduction_band_eV": 0.47}, {"charges": "+3/+1", "above_valence_band_eV": 3.25, "below_conduction_band_eV": 0.29}, {"charges": "+1/0", "above_valence_band_eV": null, "below_conduction_band_eV": null}]}, "ground_state": {"method": "r²SCAN", "program": "our DFT code", "energy_above_hull_meV_per_atom": 0, "magnetic_order": "none"}, "notes_on_the_results": {"notes": ["VASP then ran HSE06 on six of the defect's structures and on the perfect cell, with the atoms held. Those are the states that were stable in r²SCAN or might become so, with any other spin that lay lowest in PBEsol but that neither of the two could hold, and the hybrid hasn't tested any other charge. The valence-band top is the perfect cell's highest level, moved by r²SCAN's step from its k-point to the true top, and the gap of 3.5 eV is HSE06's by our DFT code.", "A carrier is widely spread in the hybrid. In so small a cell its exchange with itself and the size correction then make its level too deep, so that isn't settled.", "As the Fermi level rises through the gap, the defect's charge goes from +4 to +3, then +1, then 0. (+4/+3) lies 3.07 eV above the valence-band top and 0.47 eV below the conduction-band bottom. (+3/+1) lies 3.25 eV above the valence-band top and 0.29 eV below the conduction-band bottom. It takes more than one electron at once, but there the charge +2 lies 0.01 eV higher, so near that a negative U isn't shown. (+1/0) isn't settled, and came out 3.51 eV above the valence-band top and 0.03 eV below the conduction-band bottom. No negative state was found to be stable in the gap.", "Counting from the valence-band top, the study from r²SCAN's energies, in the same gap, has (+4/+3) at 2.97 eV; (+3/+1) at 3.26 eV; (+1/0) not settled. That study's energy at a charge of +3 isn't plain r²SCAN's, whose self-interaction tends to spread a carrier. The trapped electron's energy is taken from its orbital, as calculated in the same structure without that carrier.", "At a charge of +4, it has 6 O at 1.91 Å, where Mg had 6 O at 2.06 Å. At a charge of +3, with one unpaired electron and 72% of the atoms' spin on one Mo, it has 6 O at 1.89 to 1.99 Å, where Mg had 6 O at 2.06 Å. At a charge of +1, with three unpaired electrons and 62% of the atoms' spin on one Mo, it has 6 O at 2.00 Å, where Mg had 6 O at 2.06 Å. At a charge of 0, with two unpaired electrons and 53% of the atoms' spin on one Mo, it has 6 O at 2.00 Å, where Mg had 6 O at 2.06 Å.", "At a charge of 0, HSE06 leaves a force of 1.2 eV/Å, net of any in the perfect cell, on an atom, so that state might gain up to some tenths of an eV by relaxing. At a charge of 0 a carrier has a wide orbital, which in so small a cell gains up to 0.18 eV too much by exchange with itself, so it may be bound that much less. With self-interaction taken out, the study in r²SCAN traps an electron 0.57 eV from the conduction-band bottom, at a charge of +3. Methods can differ by half an eV or more on such a carrier, even on one structure.", "Where Mo has a partly filled d or f shell, its levels are less sure, since its structures and spins come from semilocal functionals, and a hybrid too can misplace such a shell. At a charge of −2, r²SCAN's own state would be stable. It is left out, since this method can't put a further electron's energy on the same footing as the trapped first one's, so the defect may well turn negative."]}, "run_times": {"this_property": ["Our DFT code, r²SCAN single point (10 atoms, 4×4×4 k-mesh): 7 s on 4 vCPUs (AMD EPYC).", "Our DFT code, HSE06 single point with band energies (10 atoms, 4×4×4 k-mesh, bands at 3 k-points): 27 s on 16 vCPUs (AMD EPYC).", "Our DFT code, r²SCAN single point with band energies (10 atoms, 6×6×6 k-mesh, bands at 4 k-points): 8 s on 4 vCPUs (AMD EPYC).", "Our DFT code, r²SCAN DFPT Γ-point phonons, permittivity and Born charges with their ground state (10 atoms, 5×5×5 k-mesh, further k-points of its own for the field's response): 13 s on 16 vCPUs (AMD EPYC).", "pydefect, finite-size charge corrections, 38 runs: 1 to 4 s each on 4 vCPUs, summing to 85 s.", "Its runs, timed or not, include those on the perfect crystal, and the semilocal search for the defect's structures."]}}